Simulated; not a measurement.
{"formula": "La5Si2Sb", "space_group": "I4/mcm", "property": "electric field gradients and quadrupole couplings", "method": {"name": "r²SCAN", "program": "dft", "known_error": "In our tests on 74 crystals, none a known magnet or with a U, 83 quadrupole couplings lay typically 10% from the measured ones, but small ones can be far off, and in four salts with nearly degenerate d orbitals Fe's Mössbauer splittings were mostly 1.6 to 3 times too large."}, "notes": ["The gradients are for atoms at rest. Vzz is the tensor's principal value of largest size. A coupling is the size of eQVzz/h, for the isotope's tabulated quadrupole moment Q (Stone, IAEA, INDC(NDS)-0833, 2021). A site's number counts its element's sites in the structure's order.", "Spin–orbit coupling is left out, which can move the gradients at and beside Sb. In our tests it moved some heavy elements' by next to nothing, and Bi's in Bi₂Se₃ by over half.", "The gradients are those of the magnetic state, whose order, uneven filling of the orbitals or slight distortion can give a site a gradient or an asymmetry that the structure's symmetry forbids. Where it makes a site's atoms differ, the largest is given. An NQR line leaves out the hyperfine field of that order, which would split it.", "The remaining notes are on the crystal's structure and ground state.", "r²SCAN can give a metal moments that are too large, or that the real one lacks, and can choose the wrong order."], "caution": "Some of these results are doubtful; see the notes after them.", "structure": {"cell": {"a": 8.118, "c": 14.677}, "sites": [["La", "4c", 0, 0, 0], ["La", "16l", 0.1731, 0.6731, 0.1389], ["Si", "8h", 0.3867, 0.8867, 0], ["Sb", "4a", 0, 0, 0.25]], "relaxed_in": "r²SCAN", "starting_structure": "a calculated one from the Alexandria database"}, "values": {"sites": {"La1": {"Vzz_1e21_V_per_m2": 14.9, "asymmetry": 0.0, "isotope": "139La", "quadrupole_coupling_size_MHz": 74.4, "highest_NQR_line_MHz": 15.9}, "La2": {"Vzz_1e21_V_per_m2": 5.19, "asymmetry": 0.1, "isotope": "139La", "quadrupole_coupling_size_MHz": 25.9, "highest_NQR_line_MHz": 5.54}, "Si": {"Vzz_1e21_V_per_m2": 3.61, "asymmetry": 0.31}, "Sb": {"Vzz_1e21_V_per_m2": 4.97, "asymmetry": 0.0, "Vzz_axis": "along c (towards a neighbouring La)", "isotope": "121Sb", "quadrupole_coupling_size_MHz": 65.2, "highest_NQR_line_MHz": 19.6}}}, "ground_state": {"method": "r²SCAN", "program": "dft", "energy_above_hull_meV_per_atom": 15, "magnetic_order": "ferromagnetic"}, "notes_on_the_results": {"notes": ["By Löwdin's projections, Sb's p orbital along the axis of Vzz holds 1.25 electrons, and the two across it 1.28 each on average. These counts move charge from anions to cations, so they compare only between sites with like neighbours, and to about 0.03 electron. In our tests an imbalance of under 0.2 electron followed the gradient poorly.", "At La1, La2 and Si, a coarser mesh of k-points may change the gradient by up to a quarter, or by 0.04 × 10²¹ V/m² where it is small."]}, "run_times": {"this_property": ["r²SCAN single point with electric field gradients, 2 runs (16 atoms, spin-polarised): 38 s (200 k-points) and 74 s (432 k-points) on 16 vCPUs (AMD EPYC).", "r²SCAN single point (16 atoms, 200 k-points, spin-polarised): 51 s on 16 vCPUs (AMD EPYC).", "Together these used 43 vCPU-minutes."]}}